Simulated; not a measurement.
{"series": "X–H + H′₂ → X–H′ + HH′ (X is the site's own atom), at the dangling bond that H180 leaves in a stack of Si₃N₄ on the polar faces of Al₀.₂₅Ga₀.₇₅N, and in stacks of the same bonding, by the channel's share of Al", "what_changes": "the channel's share of Al", "about": "These values are gathered from the members' own records, and the series may have further members that aren't given here. A pair of members is compared in the methods that have both. The methods disagree on it if two put it in opposite orders, each by more than any stated margin, and it's otherwise too close to tell if one is within that margin. Signs are counted likewise. A percentage is null where the mean size is within the margin. Agreement between methods doesn't show that they're right.", "quantities": [{"quantity": "the reaction energy, in eV", "methods_and_checks": ["Plane-wave PAW DFT, with waves that fade out about a cutoff of 510 eV and end at 561, the one k-point (¼, ¼, ¼) and 0.01 eV of Gaussian smearing. A learned potential proposed each route, and r²SCAN and HSE06 each relaxed its ends and its elastic band, unless a member's note says otherwise. The other hybrids are single points on HSE06's path, and the other functionals on r²SCAN's. Each member has its own lowest route, so the partner atoms can differ, as well as what the series changes. A route has a start and an end. Each is this route's own local minimum, with the reactants or the products side by side, and their lowest form can lie well under it. Against 10 measured activation energies of H₂'s reaction with dangling bonds and of the H's loss, with zero-point terms, HSE06 was 0.35 eV off on average (16% of their size). That missed our marks, but beat predicting no change between like cases. The others' mean misses were: HISS 0.36 eV (17%), r²SCAN 0.39 eV (18%). At the Si and Ge of a channel, its barriers counted from H₂ in the gas were on average 0.33 eV too low (21%), and its energies to free an H atom 0.48 eV too high (18%). Some of the measured barriers count from H₂ dissolved in the oxide, which could move that first error by 0.1 eV (6%) either way. Those are all in Si, SiGe, SiC or SiO₂, and no other material's, passivant's or step's energy was checked."], "members": [{"member": "0%: a dangling bond on N, backed by two Si, with GaN", "note": "In HSE06 the path passes a well of at least 0.73 eV, so it is more than one step, and only one of its tops was climbed. In r²SCAN the path passes a well of at least 0.70 eV, so it is more than one step, and only one of its tops was climbed.", "HSE06": 0.0, "HISS": 0.0, "r²SCAN": 0.0, "r²SCAN+rVV10": 0.0, "RPBE": 0.0}, {"member": "25%: a dangling bond on N, backed by two Si, with Al₀.₂₅Ga₀.₇₅N", "note": "In HSE06 the path passes a well of at least 0.37 eV, so it is more than one step, and only one of its tops was climbed. In r²SCAN the path passes a well of at least 0.32 eV, so it is more than one step, and only one of its tops was climbed. HSE06's band came to another top than r²SCAN's, with an atom over 0.7 Å away. So their barriers differ by the route as well as by the functional, and the top's vibrations aren't those of HSE06's.", "HSE06": 0.0, "HISS": 0.0, "r²SCAN": 0.0, "r²SCAN+rVV10": 0.0, "RPBE": 0.0}], "agreement": {"margin": 0.05, "all methods": {"on_each_member's_sign": {"agree": 0, "disagree": 0, "too_close_to_tell": 2}, "on_each_pair's_order": {"agree": 0, "disagree": 0, "too_close_to_tell": 1}}, "HISS against HSE06": {"on_each_member's_sign": {"agree": 0, "disagree": 0, "too_close_to_tell": 2}, "on_each_pair's_order": {"agree": 0, "disagree": 0, "too_close_to_tell": 1}, "mean_difference": 0.0, "mean_absolute_difference_as_percent_of_the_mean_size": null, "mean_absolute_difference_in_changes_between_members_as_percent_of_their_mean_size": null}, "r²SCAN against HSE06": {"on_each_member's_sign": {"agree": 0, "disagree": 0, "too_close_to_tell": 2}, "on_each_pair's_order": {"agree": 0, "disagree": 0, "too_close_to_tell": 1}, "mean_difference": 0.0, "mean_absolute_difference_as_percent_of_the_mean_size": null, "mean_absolute_difference_in_changes_between_members_as_percent_of_their_mean_size": null}, "r²SCAN+rVV10 against HSE06": {"on_each_member's_sign": {"agree": 0, "disagree": 0, "too_close_to_tell": 2}, "on_each_pair's_order": {"agree": 0, "disagree": 0, "too_close_to_tell": 1}, "mean_difference": 0.0, "mean_absolute_difference_as_percent_of_the_mean_size": null, "mean_absolute_difference_in_changes_between_members_as_percent_of_their_mean_size": null}, "RPBE against HSE06": {"on_each_member's_sign": {"agree": 0, "disagree": 0, "too_close_to_tell": 2}, "on_each_pair's_order": {"agree": 0, "disagree": 0, "too_close_to_tell": 1}, "mean_difference": 0.0, "mean_absolute_difference_as_percent_of_the_mean_size": null, "mean_absolute_difference_in_changes_between_members_as_percent_of_their_mean_size": null}}}]}